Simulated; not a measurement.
{"material": "amorphous Hf₄₆La₃₉Zr₁₅ oxide", "family": "amorphous high-κ oxides", "design": {"base": "Hf", "second": "Zr", "second_percent": 15, "third": "La", "third_percent": 39, "fourth": null, "fourth_percent": 0, "nitrogen": 0}, "nominal_atomic_percent": {"Hf": 16.4, "La": 13.9, "O": 64.35, "Zr": 5.35}, "method": "One cell of this glass, which learned potentials quenched from the melt and DFT then relaxed. One cell's values scatter about the glass's. Springs kept the hot anions from pairing. So fast a quench leaves more disorder than a real glass has, and the composition may really crystallise or unmix. VASP then calculated the cells in r²SCAN+rVV10 at one k-point, without spin. A cell counts as relaxed if no force is over 0.15 eV/Å. A learned potential proposes how the ions follow a strain or a field, and directions in which it slides are pinned. That can leave one cell's modulus a fifth too high. The moduli are Voigt's averages, an upper bound. Neighbours are counted within 1.32 times the cation's usual distance to its three nearest anions, and their means are over the cations. The mean bond length averages each kind of bond's median. The formation energy is from the elements' crystals and molecules, whose runs had their own cutoff and k-meshes, with no correction. The electrons' responses are plain r²SCAN's. The spectrum is of independent electrons on a finer mesh, with the empty bands raised by HSE06's shift. Tauc's line is fitted where α is 30,000 to 200,000 per cm, and no gap is given where it ends well below the cells' lowest transitions. The index is at 633 nm, from ε∞ in a finite field, with that spectrum's dispersion.", "check_against_measurements": {"summary": "Against measurements on dense films and bulk glasses of oxides and oxynitrides, this method's mean error, and its root-mean-square error in a change, were: density 1% low and 5% (45 cases); Young's modulus 18% low and 21% (29 cases); index 1% high and 3% (34 cases); dielectric constant κ 3% low and 37% (76 cases); Tauc gap 13% low and 23% (31 cases, and 1 with no value). Over amorphous materials of all sorts, they were 1% high and 2% for 50 bond lengths, and 1% high and 13% for 53 coordination numbers. No formation energy or thermal conductivity was compared.", "properties": {"density": {"bar": "met", "least_change_taken_as_resolved": "12%"}, "Young's modulus": {"bar": "missed, with an error in a change of 21% (23% among films), against a bar of 11% and 64% for predicting no change", "least_change_taken_as_resolved": "26%"}, "refractive index": {"bar": "missed, with an error in a change of 4.1% among films, against a bar of 3.5% and 19% for predicting no change", "least_change_taken_as_resolved": "7%"}, "dielectric constant κ": {"bar": "missed, with an error in a change of 37% (45% among films), against a bar of 15% and 90% for predicting no change", "least_change_taken_as_resolved": "57%"}, "Tauc gap": {"bar": "missed, with an error in a change of 23%, against a bar of 9% and 39% for predicting no change", "least_change_taken_as_resolved": "26%"}, "mean bond length": {"bar": "missed, with an error in a change of 2.7% among films, against a bar of 2% and 22% for predicting no change", "least_change_taken_as_resolved": "4%"}, "mean coordination number": {"bar": "missed, with an error in a change of 13% (15% among films), against a bar of 10% and 69% for predicting no change", "least_change_taken_as_resolved": "17%"}}}, "known_limit": "In the comparison with measurements, five of nine films with much La or Zr had a calculated κ of 1.6 to 1.8 times the measured one, though two of LaLuO₃ had a third too little. So a rise in κ that comes from adding either may not be real.", "atoms_in_the_cell": {"Hf": 17, "La": 14, "O": 65, "Zr": 5}, "density_g_per_cm3": 7.709, "youngs_modulus_gpa": 121.399, "mean_coordination": 6.667, "mean_bond_length_angstrom": 2.276, "formation_energy_ev_per_atom": -3.776, "static_dielectric_constant": 24.749, "refractive_index": 2.102, "tauc_gap_ev": 5.47, "bulk_modulus_gpa": 116.738, "shear_modulus_gpa": 45.753, "electronic_dielectric_constant": 4.29, "hse06_gap_between_levels_at_gamma_ev": 5.413, "failures": [], "structure_from_the_learned_potential": {"cubic_cell_side_angstrom": 11.22, "positions_angstrom": {"Hf": [[10.853, 2.866, 7.903], [4.445, 2.549, 10.859], [6.235, 10.907, 11.026], [5.658, 6.007, 5.355], [1.886, 0.392, 9.467], [11.135, 6.739, 2.305], [0.446, 9.141, 4.621], [8.773, 9.769, 2.302], [11.08, 8.726, 7.974], [5.735, 9.926, 4.84], [3.067, 7.738, 3.38], [2.739, 5.852, 0.857], [3.579, 3.683, 7.257], [10.893, 1.027, 2.847], [8.534, 7.414, 4.411], [6.271, 2.34, 4.565], [4.728, 0.363, 7.581]], "La": [[9.415, 0.11, 9.697], [3.364, 11.045, 1.939], [5.444, 5.82, 9.348], [9.037, 6.154, 10.789], [9.257, 0.351, 5.894], [3.379, 3.74, 3.217], [9.282, 3.826, 3.757], [6.16, 7.632, 1.716], [11.196, 3.47, 0.211], [3.325, 8.232, 6.857], [2.037, 0.975, 5.46], [0.929, 5.15, 5.356], [6.974, 2.984, 8.319], [7.314, 8.734, 7.793]], "O": [[5.166, 2.152, 6.61], [7.341, 10.026, 9.621], [6.862, 6.721, 10.957], [9.782, 2.326, 1.726], [0.239, 1.747, 9.567], [10.59, 4.807, 9.014], [2.925, 1.547, 3.343], [9.912, 8.556, 5.486], [5.471, 4.846, 7.03], [10.858, 8.936, 2.694], [7.828, 5.166, 8.626], [9.109, 0.232, 3.361], [10.832, 7.56, 0.392], [1.399, 5.248, 10.69], [5.482, 1.019, 9.403], [8.987, 1.936, 8.119], [1.725, 7.871, 8.936], [6.854, 6.368, 3.79], [2.631, 3.468, 5.442], [7.906, 6.506, 6.18], [2.712, 1.476, 10.843], [9.501, 10.064, 7.681], [0.054, 1.403, 6.696], [5.299, 4.109, 4.448], [1.147, 9.389, 6.564], [10.075, 6.064, 4.065], [8.637, 7.694, 2.317], [5.733, 0.529, 4.022], [1.46, 5.23, 2.442], [1.469, 3.885, 7.751], [0.08, 2.67, 3.927], [7.233, 2.988, 2.82], [0.198, 6.635, 7.161], [3.096, 5.749, 7.674], [8.982, 3.679, 10.853], [0.935, 0.062, 1.665], [9.456, 7.534, 8.64], [2.225, 10.055, 11.031], [9.826, 10.294, 0.641], [7.601, 9.284, 4.197], [5.64, 8.063, 5.955], [0.12, 11.141, 4.55], [5.19, 1.154, 0.924], [2.313, 9.601, 3.838], [7.975, 2.427, 5.47], [4.783, 9.495, 0.206], [6.305, 3.49, 10.804], [7.061, 9.896, 1.382], [7.814, 0.983, 11.176], [10.097, 5.188, 1.546], [4.926, 8.114, 8.646], [0.254, 10.09, 9.529], [4.003, 10.481, 5.988], [4.737, 8.964, 3.291], [4.291, 3.618, 9.133], [3.788, 6.805, 10.688], [3.697, 6.546, 4.957], [2.889, 1.453, 7.808], [1.909, 7.746, 1.581], [6.524, 10.731, 6.733], [4.148, 6.376, 2.259], [3.374, 10.312, 8.672], [10.144, 4.222, 6.36], [1.189, 7.244, 4.211], [3.625, 3.988, 0.821]], "Zr": [[0.426, 9.418, 0.646], [1.341, 5.775, 8.741], [7.744, 2.707, 0.828], [3.519, 8.73, 10.079], [9.36, 5.79, 7.475]]}}, "structure_relaxed_by_dft": {"cubic_cell_side_angstrom": 11.173, "positions_angstrom": {"Hf": [[10.806, 2.866, 7.865], [4.428, 2.545, 10.804], [6.209, 10.859, 10.982], [5.641, 5.971, 5.338], [1.879, 0.394, 9.41], [11.036, 6.716, 2.295], [0.416, 9.085, 4.636], [8.725, 9.733, 2.33], [11.017, 8.701, 7.947], [5.72, 9.877, 4.823], [3.045, 7.709, 3.367], [2.699, 5.838, 0.848], [3.562, 3.657, 7.209], [10.803, 0.956, 2.805], [8.481, 7.361, 4.394], [6.223, 2.322, 4.518], [4.711, 0.361, 7.54]], "La": [[9.383, 0.141, 9.682], [3.437, 10.976, 1.976], [5.433, 5.76, 9.322], [9.02, 6.091, 10.705], [9.19, 0.369, 5.897], [3.362, 3.751, 3.193], [9.261, 3.787, 3.73], [6.144, 7.581, 1.691], [0.03, 3.412, 0.234], [3.302, 8.203, 6.818], [2.02, 0.94, 5.399], [0.962, 5.143, 5.343], [6.953, 2.954, 8.218], [7.281, 8.681, 7.786]], "O": [[5.136, 2.14, 6.55], [7.326, 9.99, 9.587], [6.86, 6.71, 10.879], [9.722, 2.297, 1.706], [0.232, 1.74, 9.533], [10.548, 4.804, 8.924], [3.039, 1.557, 3.349], [9.859, 8.454, 5.542], [5.453, 4.813, 7.007], [10.781, 8.9, 2.721], [7.814, 5.132, 8.562], [8.999, 0.252, 3.395], [10.742, 7.575, 0.4], [1.321, 5.256, 10.666], [5.462, 1.031, 9.357], [8.958, 1.913, 8.061], [1.712, 7.85, 8.911], [6.812, 6.328, 3.75], [2.602, 3.44, 5.411], [7.81, 6.436, 6.137], [2.69, 1.49, 10.78], [9.462, 10.038, 7.672], [0.072, 1.405, 6.664], [5.271, 4.102, 4.434], [1.142, 9.383, 6.562], [10.025, 6.028, 4.064], [8.61, 7.649, 2.313], [5.737, 0.497, 3.961], [1.422, 5.205, 2.422], [1.473, 3.862, 7.739], [0.112, 2.588, 3.858], [7.198, 2.992, 2.805], [0.213, 6.624, 7.123], [3.065, 5.737, 7.587], [9.002, 3.617, 10.752], [1.026, 0.036, 1.741], [9.404, 7.499, 8.59], [2.236, 10.029, 10.978], [9.851, 10.413, 0.762], [7.592, 9.237, 4.196], [5.61, 8.035, 5.919], [0.061, 11.066, 4.537], [5.175, 1.153, 0.921], [2.302, 9.557, 3.911], [7.9, 2.449, 5.474], [4.771, 9.443, 0.216], [6.275, 3.526, 10.757], [7.045, 9.838, 1.364], [7.768, 0.987, 11.134], [10.015, 5.147, 1.551], [4.931, 8.079, 8.607], [0.245, 10.052, 9.522], [4.001, 10.436, 5.951], [4.712, 8.942, 3.258], [4.244, 3.604, 9.091], [3.747, 6.755, 10.613], [3.661, 6.514, 4.937], [2.879, 1.442, 7.751], [1.885, 7.739, 1.571], [6.522, 10.702, 6.699], [4.115, 6.342, 2.246], [3.373, 10.267, 8.624], [10.114, 4.193, 6.301], [1.165, 7.211, 4.175], [3.555, 3.97, 0.797]], "Zr": [[0.45, 9.406, 0.656], [1.336, 5.759, 8.705], [7.729, 2.719, 0.811], [3.508, 8.689, 10.027], [9.324, 5.773, 7.399]]}}, "run_times": ["melt and quench on the learned potential PET-MAD-S 1.6 (with VASP's single points, to correct its pressure), 6 runs (98 to 101 atoms): 7,805 to 9,908 s each on 4 vCPUs (AMD EPYC).", "r²SCAN+rVV10 relaxation in VASP, 6 runs (98 to 101 atoms): 660 to 3,891 s each on 16 vCPUs (AMD EPYC).", "r²SCAN response to a field in VASP, 4 runs (98 to 101 atoms): 1,568 to 4,374 s each on 16 vCPUs (AMD EPYC, Intel Xeon).", "r²SCAN+rVV10 force constants in VASP, 4 runs (98 to 101 atoms): 1,112 to 2,209 s each on 16 vCPUs (AMD EPYC, Intel Xeon).", "r²SCAN+rVV10 elastic constants in VASP, 6 runs (98 to 101 atoms): 1,447 to 4,854 s each on 16 vCPUs (AMD EPYC, Intel Xeon).", "HSE06 levels in VASP, 4 runs (98 to 101 atoms): 325 to 510 s each on 16 vCPUs (AMD EPYC, Intel Xeon).", "r²SCAN optical spectrum in VASP, 4 runs (98 to 101 atoms): 1,186 to 1,533 s each on 16 vCPUs (AMD EPYC, Intel Xeon)."]}